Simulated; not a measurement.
{"formula": "BaAl2S4", "space_group": "I422", "property": "relaxed structure and formation energy", "method": {"name": "r²SCAN+rVV10", "program": "dft"}, "notes": ["A learned potential took the relaxation's first steps, and DFT finished it. No distortion of lower symmetry was looked for, except any that an order of spins or orbitals brings, so the crystal may be unstable against one.", "The hull is built from a list of measured and predicted phases of these elements, in the same method. Most of those were relaxed by a learned potential and then loosely by DFT, which in a few left the potential's cell as it was.", "The formation energy is relative to bcc Ba, fcc Al and orthorhombic S₈.", "The gap in r²SCAN+rVV10 is typically 20 to 30% too narrow, by our tests."], "values": {"formation_energy_eV_per_atom": -1.724, "energy_above_hull_meV_per_atom": 13, "cohesive_energy_eV_per_atom": 4.87, "band_gap_eV": 4.09, "gap_is_direct": false, "least_direct_gap_eV": 4.13, "density_g_per_cm3": 3.01, "volume_Å3_per_atom": 25.22, "magnetic_order": "none", "dimensions_of_bonding": 3, "is_polar": false, "nearest_neighbours_Å": {"Al–S": 2.26, "Ba–S": 3.27}, "neighbours": {"Ba": "8 S at 3.27 Å", "Al": "4 S at 2.26 Å [AlS₄ tetrahedron, angles 99 to 115°]", "S": "2 Al at 2.26 Å (81° apart) and 2 Ba at 3.27 Å"}, "shortest_distances_of_other_pairs_Å": {"Al–Al": 2.94, "Ba–Al": 3.87}, "lowest_mixture_of_other_formulas": [{"formula": "BaAl4S7", "space_group": "Pmn2_1", "share_of_atoms": 0.571, "formation_energy_eV_per_atom": -1.537, "structure_is_from": "the Materials Project"}, {"formula": "Ba2Al2S5", "space_group": "C2/c", "share_of_atoms": 0.429, "formation_energy_eV_per_atom": -1.918, "structure_is_by_analogy": true}], "energy_above_that_mixture_meV_per_atom": -24}, "measured": ["Measured on BaAl2S4 (cubic, Pa-3): band gap 4.1 eV."], "structure": {"cell": {"a": 7.747, "c": 5.883}, "sites": [["Ba", "2a", 0, 0, 0], ["Al", "4c", 0, 0.5, 0], ["S", "8j", 0.1565, 0.6565, 0.25]], "relaxed_in": "r²SCAN+rVV10", "before_relaxation": {"source": "a calculated one from the Open Quantum Materials Database", "space_group": "I422", "cell": {"a": 7.864, "c": 5.923}, "sites": [["Ba", "2a", 0, 0, 0], ["Al", "4c", 0, 0.5, 0], ["S", "8j", 0.1547, 0.6547, 0.25]]}}, "notes_on_the_results": {"notes": ["Through its 8 S, Ba shares edges with 4 Al, and corners with 8 Ba and 8 Al. Through its 4 S, Al shares edges with 2 Ba and 2 Al, and corners with 4 Ba.", "The crystal lies 13 meV per atom above another structure of this formula, one from OQMD in space group Fddd. That structure has a formation energy of −1.737 eV per atom and 25.1 Å³ per atom, and is listed with 56 atoms in its primitive cell. On its own mesh of k-points, that structure's gap is 4.0 eV in r²SCAN+rVV10.", "No moments survive from a start with parallel spins.", "The band gap is indirect, from the zone-boundary point k = (1, 0, 0) to Γ. The least direct gap lies at Γ. Here k is in the reciprocal axes of the conventional cell."], "on_the_method": {"known_error": "On compounds with a large volume per atom in our tests, it missed measured formation enthalpies by 0.06 eV per atom and volumes by 1.7% on average. Its competing phases and elements may have used any of our builds. Put on one zero, their energies agreed within 0.13 meV per atom in nine of ten, but about one magnetic run in fifty ended in another state."}}, "run_times": {"relaxation_and_ground_state": ["The learned potential PET-MAD, first guess at the structure, which DFT may not use (7 atoms): 11 s on 4 vCPUs (AMD EPYC).", "r²SCAN+rVV10 single point, 2 runs (7 atoms): 8 s (45 k-points, spin-polarised) and 9 s (256 k-points) on 4 vCPUs (AMD EPYC).", "r²SCAN+rVV10 relaxation (7 atoms, 45 k-points, 6 steps): 10 s on 4 vCPUs (AMD EPYC).", "r²SCAN+rVV10 single point with band energies, 2 runs (7 atoms, 45 k-points): 8 s (bands at 23 k-points) and 11 s (bands at 60 k-points) on 4 vCPUs (AMD EPYC).", "Together these used 3.8 vCPU-minutes."]}}